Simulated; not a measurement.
{"formula": "CsGdMnSe3", "space_group": "Cmcm", "property": "lattice thermal conductivity", "of": {"temperature_K": 600}, "method": {"name": "the phonons' Boltzmann equation with three-phonon, four-phonon and isotope scattering but none by spins, and wave-like tunnelling between branches, on forces from r²SCAN+rVV10", "program": "The DFT code, phono3py 4.13 and FourPhonon 1.3, with our own scripts for the force constants", "known_error": "In our test of r²SCAN near 300 K on 7 crystals with such strongly damped phonons, it was typically a factor of 1.4 from the measured value, and mostly too low. None of those was a metal or a magnet, or held hydrogen."}, "notes": ["The conductivity is a mean over directions, for the perfect lattice as it is at 0 K, whether or not that survives to this temperature.", "The force constants were fitted to the forces in 58 randomly displaced supercells, with Born charges found by perturbation theory with PBEsol+U, on the crystal as relaxed in that, with a U of 3.9 eV on Mn.", "The strongest bonds set the cubic forces' share, which says little of a loosely held atom.", "The carriers' medians are weighted by the heat that each mode carries, and that of the free path needn't be the product of the other two. These medians follow whichever modes still carry the heat, so more scattering can raise them.", "The carriers' speed along a direction is only its part that way, and the figures that name no direction are of the mean.", "Branches are counted from the lowest at each wavevector.", "The phonons' mesh has 750 wavevectors, and a listed mode's share of the heat is that of all its equivalent wavevectors together. The modes nearest Γ also stand for the longer waves that the mesh misses, so their shares, and those of the lowest frequencies, depend on the mesh. The four-phonon rates are sampled at random, so the lifetime and share of a mode that is scattered mostly that way can be far off.", "Tunnelling between branches is in the conductivity, and is left out of the shares of the heat and of the medians.", "An element's sites are numbered in the order in which the structure lists them.", "The heat capacity and the diffusivity too are the vibrations' alone.", "Wavevectors q are in the reciprocal axes of the conventional cell.", "The remaining notes are on the crystal's structure and ground state.", "Without a U, the gap in r²SCAN+rVV10 of a compound with moments on an open d shell can be several times too narrow.", "r²SCAN+rVV10 can choose the wrong magnetic order, or give one to a crystal that really has none."], "caution": "Some of these results are doubtful; see the notes after them.", "values": {"conductivity_W_per_m_K": 0.72, "conductivity_by_axis_W_per_m_K": {"a": 1.1, "b": 0.34, "c": 0.71}, "isotopically_pure_conductivity_W_per_m_K": 0.73, "conductivity_in_100_nm_grains_W_per_m_K": 0.63, "conductivity_by_axis_within_one_100_nm_grain_W_per_m_K": {"a": 0.97, "b": 0.28, "c": 0.64}, "frequency_below_which_heat_is_carried_in_100_nm_grains_cm-1": {"50%": 46, "90%": 136}, "percent_of_heat_by_the_lowest_three_branches_in_100_nm_grains": 44, "lattice_thermal_diffusivity_mm2_per_s": 0.54, "isochoric_heat_capacity_MJ_per_m3_K": 1.34, "heat_carriers": {"median_free_path_nm": 5.7, "median_speed_km_per_s": 1.5, "median_lifetime_ps": 4.2, "percent_of_heat_capacity_that_carries_half_the_heat": 2.5}, "heat_carriers_along_the_best_direction": {"median_speed_km_per_s": 1.2, "median_lifetime_ps": 3.9, "percent_of_heat_capacity_that_carries_half_the_heat": 2.2}, "heat_carriers_along_the_worst_direction": {"median_speed_km_per_s": 1.1, "median_lifetime_ps": 7.9, "percent_of_heat_capacity_that_carries_half_the_heat": 0.25}, "frequency_below_which_heat_is_carried_cm-1": {"50%": 40, "90%": 128}, "percent_of_heat_by_frequency_cm-1": {"0 to 20": 25, "20 to 40": 24, "40 to 60": 21, "60 to 80": 9, "80 to 100": 8, "100 to 120": 2, "120 to 140": 2, "140 to 160": 3, "160 to 180": 2, "over 180": 3}, "percent_of_heat_by_branch": {"1": 13, "2": 17, "3": 21, "4": 7, "5": 6, "6": 4, "7 to 36": 33}, "modes_that_carry_the_most_heat": [{"branch": 3, "at": "q = (1/15, 0, 0)", "equivalent_wavevectors": 2, "frequency_cm-1": 18, "speed_km_per_s": 3.3, "lifetime_ps": 40, "percent_of_heat": 4.0}, {"branch": 2, "at": "q = (1/15, 0, 1/5)", "equivalent_wavevectors": 4, "frequency_cm-1": 18, "speed_km_per_s": 2.1, "lifetime_ps": 27, "percent_of_heat": 1.9}, {"branch": 3, "at": "q = (0, 1/5, 0)", "equivalent_wavevectors": 2, "frequency_cm-1": 11, "speed_km_per_s": 2.6, "lifetime_ps": 42, "percent_of_heat": 1.8}, {"branch": 2, "at": "q = (1/15, 0, 0)", "equivalent_wavevectors": 2, "frequency_cm-1": 11, "speed_km_per_s": 2.1, "lifetime_ps": 44, "percent_of_heat": 1.7}, {"branch": 2, "at": "q = (0, 0, 1/5)", "equivalent_wavevectors": 2, "frequency_cm-1": 13, "speed_km_per_s": 2.1, "lifetime_ps": 36, "percent_of_heat": 1.7}, {"branch": 2, "at": "q = (1/15, 1/5, 1/5)", "equivalent_wavevectors": 8, "frequency_cm-1": 19, "speed_km_per_s": 2.0, "lifetime_ps": 14, "percent_of_heat": 1.6}, {"branch": 1, "at": "q = (1/15, 1/5, 0)", "equivalent_wavevectors": 4, "frequency_cm-1": 12, "speed_km_per_s": 1.6, "lifetime_ps": 41, "percent_of_heat": 1.6}, {"branch": 3, "at": "q = (1/15, 1/5, 0)", "equivalent_wavevectors": 4, "frequency_cm-1": 21, "speed_km_per_s": 3.1, "lifetime_ps": 11, "percent_of_heat": 1.6}], "heat_capacity_weighted_anharmonic_linewidth_percent_of_frequency": 4.3, "cubic_forces_at_classical_thermal_displacements_percent_of_harmonic": 30, "four_phonon_percent_of_heat_carrying_phonons_scattering": 22, "tunnelling_percent_of_conductivity": 13}, "structure": {"cell": {"a": 4.205, "b": 15.741, "c": 11.109}, "sites": [["Cs", "4c", 0, 0.2605, 0.25], ["Gd", "4a", 0, 0, 0], ["Mn", "4c", 0, 0.5404, 0.25], ["Se", "4c", 0, 0.9473, 0.25], ["Se", "8f", 0, 0.3797, 0.5571]], "relaxed_in": "r²SCAN+rVV10", "starting_structure": "a measured one from the Crystallography Open Database"}, "ground_state": {"method": "r²SCAN+rVV10", "program": "dft", "energy_above_hull_meV_per_atom": 0, "magnetic_order": "antiferromagnetic"}, "notes_on_the_results": {"notes": ["The forces are those of the antiferromagnetic state that was calculated, at 0 K. Its spins then have less symmetry than the crystal, so the fit averages the force constants over their domains, and misses the harmonic forces by 0.7%. Heat that the spins carry is left out, and so is their scattering of phonons. That scattering would lower the lattice's part, above all where the spins are disordered. In our test at 300 K, MnF₂, MnO and MnTe, and NiO and Fe₂O₃ with a U, came out at 0.7 to 1.4 times their measured conductivities, but Cr₂O₃ at 3.4 times.", "The conductivity would be 30% higher without four-phonon scattering, and 1% lower in the relaxation-time approximation.", "Our own correction for the longest sound waves, which phono3py's mesh samples poorly, gives 9% of the conductivity.", "The grains' walls are taken to scatter every phonon. The conductivity in grains includes 0.09 W/(m K) of tunnelling, which was calculated again with the walls' scattering added to the modes' widths. The values by axis within one grain include tunnelling.", "Tunnelling isn't calculated again for the mean values without four-phonon scattering and with one isotope of each element, but is held at 0.09 W/(m K).", "By the fitted force constants, the lowest optical mode at Γ is 36 cm⁻¹, with 39% of its kinetic energy on Cs, 32% on Gd and 27% on Se (19% on Se2); and the lowest mode of the waves that double the cell, at q = (0, 0, 1/2), is 21 cm⁻¹, moving the atoms mostly along b, with 39% of its kinetic energy on Se (28% on Se2 and 12% on Se1), 27% on Cs and 26% on Gd. Under 40 cm⁻¹ the fit can be off by tens of cm⁻¹, and can hide a weak instability. A mode can be low because its atoms are heavy, so these shares needn't show which atom is held most loosely.", "At 600 K its phonons are strongly damped. Heat then also shifts their frequencies, which is left out, and can change the value by a third or more.", "A separate calculation of its harmonic spectrum, by frozen waves, found no imaginary mode at its own wavevectors.", "The remaining notes are on the crystal's structure and ground state.", "In its magnetic order, a distortion shifts atoms by up to 0.01 Å, which is averaged out in the structure that is given."]}, "run_times": {"this_property": ["Drawing of randomly displaced supercells: 2 s on 4 vCPUs (AMD EPYC).", "r²SCAN+rVV10 single point, 62 runs (spin-polarised): from 51 s (96 atoms, 2 k-points) to 4.9 min (120 atoms, 2×2×2 k-mesh) on 16 vCPUs (AMD EPYC), summing to 1.9 h.", "PBEsol+U single point (24 atoms, 12 k-points, spin-polarised): 38 s on 4 vCPUs (AMD EPYC).", "PBEsol+U single point (24 atoms, 60 k-points, spin-polarised): 38 s on 16 vCPUs (AMD EPYC).", "PBEsol+U relaxation (24 atoms, 12 k-points, spin-polarised, 5 steps): 23 s on 16 vCPUs (AMD EPYC).", "PBEsol+U single point with band energies, 3 runs (24 atoms, 60 k-points, spin-polarised): from 76 s (bands at 20 k-points) to 96 s (bands at 51 k-points) on 16 vCPUs (AMD EPYC), summing to 4.2 min.", "PBEsol+U DFPT permittivity and Born charges with their ground state (24 atoms, 24 k-points, further k-points of its own for the field's response, spin-polarised): 5.7 min on 16 vCPUs (AMD EPYC).", "phono3py and FourPhonon, phonon Boltzmann transport with three-phonon scattering and randomly sampled four-phonon processes, after a fit of force constants to given forces (12 atoms, 750 three-phonon q-points): 6.5 min on 16 vCPUs (AMD EPYC).", "Together these used 35 vCPU-hours."]}}